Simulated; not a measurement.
{"formula": "Ti2PdCu", "space_group": "I4/mmm", "property": "Bader charges", "method": {"name": "r²SCAN, with Bader's analysis of the density", "program": "our DFT code", "known_error": "In our tests on over 100 crystals, our DFT code's and VASP's mean charges of an element differed by 0.01 e in the median, and by about 0.3 e at most, in perchlorates, where our DFT code's match a calculation with all the electrons."}, "notes": ["A Bader charge is not an oxidation state: in a salt it's usually smaller, and in an alloy it also counts how the atoms share the space.", "Our own script averages the atoms' charges, and gives any maximum of the density on a bond between two like atoms of a non-metal or metalloid to those atoms.", "Electrons between the atoms, as in an electride, count as an atom's unless the density has a maximum there.", "The remaining notes are on the crystal's structure and ground state.", "r²SCAN can give a metal moments that are too large, or that the real one lacks, and can choose the wrong order."], "structure": {"cell": {"a": 3.887, "c": 7.832}, "sites": [["Ti", "4d", 0, 0.5, 0.25], ["Pd", "2a", 0, 0, 0], ["Cu", "2b", 0, 0, 0.5]], "relaxed_in": "r²SCAN", "starting_structure": "a calculated one from the Alexandria database"}, "values": {"mean_charges_e": {"Ti": 1.14, "Pd": -1.46, "Cu": -0.82}, "mean_basin_volumes_Å3": {"Ti": 11.2, "Pd": 20.9, "Cu": 15.9}}, "ground_state": {"method": "r²SCAN", "program": "our DFT code", "energy_above_hull_meV_per_atom": 80, "magnetic_order": "antiferromagnetic"}, "run_times": {"this_property": ["Our DFT code, r²SCAN single point with Bader charges (8 atoms, 1,728 k-points, spin-polarised): 37 s on 16 vCPUs (Intel Xeon)."]}}